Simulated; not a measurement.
{"formula": "PdIrVO6", "space_group": "P-31c", "property": "electric field gradients and quadrupole couplings", "method": {"name": "r²SCAN", "program": "dft", "known_error": "These runs use's own PAW data, which differ from the ground state's."}, "notes": ["The gradients are for atoms at rest. Vzz is the tensor's principal value of largest size. A coupling is the size of eQVzz/h, for the isotope's tabulated quadrupole moment Q (Stone, IAEA, INDC(NDS)-0833, 2021).", "Spin–orbit coupling is left out, which can move the gradients at and beside Ir. In our tests it moved some heavy elements' by next to nothing, and Bi's in Bi₂Se₃ by over half.", "The remaining notes are on the crystal's structure and ground state.", "The ground state's two gaps alone don't show whether spin–orbit coupling has inverted the bands.", "With spin–orbit coupling a gap in r²SCAN is usually too narrow, unless the bands are inverted, so it needn't be nearer the real one than the gap without."], "caution": "Some of these results are doubtful; see the notes after them.", "structure": {"cell": {"a": 4.865, "c": 8.974}, "sites": [["Pd", "2b", 0, 0, 0], ["Ir", "2c", "1/3", "2/3", 0.25], ["V", "2d", "2/3", "1/3", 0.25], ["O", "12i", 0.0157, 0.3506, 0.6293]], "relaxed_in": "r²SCAN", "starting_structure": "a calculated one from the Alexandria database"}, "values": {"sites": {"Pd": {"Vzz_1e21_V_per_m2": null}, "Ir": {"Vzz_1e21_V_per_m2": -5.44, "asymmetry": 0.0, "Vzz_axis": "along c", "isotope": "191Ir", "quadrupole_coupling_size_MHz": 107, "highest_NQR_line_MHz": 53.7}, "V": {"Vzz_1e21_V_per_m2": -1.65, "asymmetry": 0.0, "isotope": "51V", "quadrupole_coupling_size_MHz": 2.07, "highest_NQR_line_MHz": 0.444}, "O": {"Vzz_1e21_V_per_m2": -10.1, "asymmetry": 0.94, "isotope": "17O", "quadrupole_coupling_size_MHz": 6.27, "highest_NQR_line_MHz": 1.67}}}, "ground_state": {"method": "r²SCAN", "program": "dft", "energy_above_hull_meV_per_atom": 92, "magnetic_order": "none"}, "notes_on_the_results": {"notes": ["In 10²¹ V/m², Vzz comes out as −2.18 (asymmetry 0.00) at Pd. That isn't given as a value, since it's what is left of large parts that cancel, on which our codes have disagreed.", "By Löwdin's projections in the DFT code, Ir's d orbitals hold 7.00 electrons, and dxy + dx²−y² − (dxz + dyz)/2 − dz² is −0.08, with z along the axis of Vzz. These counts move charge from anions to cations, so they compare only between sites with like neighbours, and to about 0.03 electron. A positive imbalance makes Vzz more positive, but uneven p orbitals, which aren't counted, often outweigh it.", "The gradient at Ir is less sure than the known error says.", "Where the asymmetry is near 1, Vzz's sign and axis say little.", "The remaining notes are on the crystal's structure and ground state.", "In r²SCAN, a gap as narrow as this crystal's is often half the real one, or less."]}, "run_times": {"this_property": ["r²SCAN single point with electric field gradients (18 atoms, 320 k-points): 32 s on 4 vCPUs (Intel Xeon).", "r²SCAN single point (18 atoms, 320 k-points): 26 s on 4 vCPUs (Intel Xeon).", "Together these used 3.9 vCPU-minutes."]}}